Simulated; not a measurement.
{"subject": "AlAs with S on 6.25% of the As sites (1.4×10²¹ cm⁻³)", "series": ["Dopants on 6.25% of the As sites of AlAs (1.4×10²¹ cm⁻³)", "S on As in AlAs"], "host": {"name": "AlAs", "space_group": "F-43m", "conventional_vectors_ang": {"a": [5.679, 0.0, 0.0], "b": [0.0, 0.0, 5.679], "c": [0.0, -5.679, 0.0]}, "about": "Its lattice was relaxed beforehand in our DFT code, with r²SCAN.", "conduction_edge_at": "X", "valence_edge_at": "Γ"}, "cell": {"about": "One neutral dopant in a periodic cell with the undoped lattice, so the dopants form an ordered array, all of them substitutional, with no pairs, clusters or compensating defects. It doesn't show whether so much can be dissolved, or how much of it would be active in a real sample. In particular, one neutral dopant can't form a negative DX centre by taking another's electron.", "formula": "Al16As15S", "nearest_dopants_apart_ang": 9.8, "vectors_ang": [[-5.679, 5.679, 5.679], [5.679, -5.679, 5.679], [5.679, 5.679, -5.679]]}, "structure": {"method": "r²SCAN in VASP 6.6.1 (our patched build), on a k-mesh of 3×3×3, through Γ, with our own optimiser. PBEsol first relaxed 6 starts with no symmetry in a cell of 64 atoms: the dopant on its site, with its neighbours moved out or in, with a bond broken in either of two ways, and shaken. r²SCAN then relaxed the lowest few there, each with the symmetry that it nearly had, and the best once more with no symmetry and a bond stretched. The lowest, and up to three others that might be lower at this concentration, were then relaxed in this cell. A form with less symmetry is taken only if it's lower by about 0.03 eV. In r²SCAN, a dopant whose valence differs from the replaced atom's began with a moment, and unless one is given lost it, or was lower without it. A hybrid's own relaxation, which wasn't run, might trap a carrier that this leaves free.", "site": "As site, beside 4 Al", "point_group": "-43m", "keeps_the_site's_symmetry": true, "dopant's_move_ang": 0.0, "bonds_ang": ["Al 2.471", "Al 2.471", "Al 2.471", "Al 2.471"], "the_replaced_atom's_bonds_ang": ["Al 2.459", "Al 2.459", "Al 2.459", "Al 2.459"], "atoms_near_the_dopant_ang": ["S 0.000 0.000 0.000", "Al -1.427 1.427 1.427", "Al -1.427 -1.427 -1.427", "Al 1.427 1.427 -1.427", "Al 1.427 -1.427 1.427", "As -0.010 -2.825 2.825", "As -0.010 2.825 -2.825", "As -2.825 -0.010 2.825", "As 2.825 2.825 0.010", "As 2.825 0.010 2.825", "As -2.825 2.825 -0.010", "As 0.010 2.825 2.825", "As 0.010 -2.825 -2.825", "As 2.825 -0.010 -2.825", "As 2.825 -2.825 -0.010", "As -2.825 0.010 -2.825", "As -2.825 -2.825 0.010"]}, "lattice_strain": {"method": "r²SCAN in VASP 6.6.1 (our patched build): the doped cell's stress, less the undoped cell's and corrected for the plane waves' cutoff and the forces left on its atoms, over the host's stiffness. This is the strain that would free the cell, to first order, averaged over the dopant's orientations. It includes the free carriers' own effect. The bands below are at the undoped lattice, and the gap's further change is the undoped host's under this strain, in r²SCAN.", "known_error": "Against measured lattices, for 17 dopants in Si, Ge, diamond, GaAs, GaSb and two oxides, the median error in the strain over the dopants' density was 0.25 Å³, or 9%, with every sign right, which passed our check. In those oxides, Nb's in SrTiO₃ was 1% too large, and Sn's in In₂O₃ 37% too small. It has no layered host.", "mean_linear_strain_percent": -0.365, "linear_strain_over_the_dopants'_density_ang3": -2.67, "gap's_further_change_eV": -0.017}, "bands": {"method": "Each method is a self-consistent run in VASP 6.6.1 (our patched build) on the structure above, with a Gaussian smearing of 0.08 eV and no spin–orbit coupling. Our own script unfolds its orbitals by projecting them on the host's Bloch states. A doped cell's band edge is where most of the weight of the host's edge state has gone, so the dopant's own states may lie in the gap beyond it. Where the dopant splits degenerate states, an edge or valley is the mean of those that fold onto one k-point of the cell. Changes are from the same cell with no dopant, and an edge's own shift is against the mean potential at the cores of the host's atoms beyond the dopant's neighbours. A share on an atom is that of the weight within all the atoms' spheres. Carriers count as free where over half of their orbital (or 35%, if that gives a whole number of them) lies on the host's few states nearest the edge, or nearly all on its nearest dozen, and the edge itself holds some. Two filled orbitals that share one such state evenly count as one. The plane waves reach 330 eV, with the PAW files Al_GW, As_GW and S_GW. The undoped host's Fermi surface for that many carriers comes from fine k-meshes of its primitive cell, in the same method, at 0 K, and gives the rigid bands' values. The unfolded band's shift and slope at 2 pairs of k-points then give the values with the dopant, and those with the same carriers in a uniform background in its place. Those points lie away from the array's Bragg planes, on HSE06's surface for the nearest of 0.5, 1, 2 or 3 carriers in the cell. An ordered array also slows an orbital just by mixing in the host's states that it folds nearby, as a random alloy wouldn't. So the slope is divided by that which the same mixture of up to 14 of the nearest would have in the rigid bands. The Fermi level and the edges keep the array's repulsion between those states, except among nearly level ones, whose mean is taken. The optical mass is ne²/ε₀ωp², with ωp unscreened, so a measured plasma edge lies lower by about √ε∞. It has no enhancement by phonons. None of these functionals has the carriers' dynamical screening, which narrows a real doped crystal's gap, and only the hybrid has part of their exchange. The array folds host states near the conduction edge onto each other, and the dopant's self-consistent potential mixes them. The scattering potential is the root-mean-square matrix element between those that first become nearly level, about 0.00 eV from the edge and 1.11 Å⁻¹ apart, times the cell's volume. Where a second band is nearly level at the same wavevector, the mean includes the element with it too, which may be zero by symmetry. In the Born approximation the rate of scattering between them goes as its square. It isn't a mobility, and says nothing of scattering between other states. It's left out where the dopant mixes them strongly with further levels.", "known_error": "The masses missed our check against measured plasma energies: for 10 pairs of host and dopant, HSE06's median error was 32%, and the meta-GGAs' 19 to 34%. In HSE06, Mo in In₂O₃ got no mass, and counts as a miss. P in Ge was within 1%, Sn in In₂O₃ about 10% too light, C in GaAs 45% too heavy, and Nb in SrTiO₃ 65% too light. Two labs' masses for Al in ZnO themselves differ by a factor of 1.8. The rise of the absorption edge, or of the Fermi level over the valence edge, missed our check: for 10 donors in oxides and GaN, HSE06's was always above the measured one, by a median of 0.24 eV, or 82%, and the meta-GGAs' by 0.23 to 0.29 eV. It had the right order in 39 of the 41 pairs of one lab's samples that differ by over 0.05 eV. The gap's narrowing by carriers missed our check: for Si in β-Ga₂O₃ and Zn in GaAs, HSE06 gave only about 12% of that inferred from measurements, and the meta-GGAs about 5%. In our tests on F in ZnO and Al in Si, a cutoff of 620 eV with finer grids moved the meta-GGAs' change of gap, Fermi level and mass by at most 1%. For Al in 54 atoms of Si, a finer k-mesh moved HSE06's by 3%, 1% and under 1%. The array's shape matters. For 147 dopants in two shapes of cell, scaled to one concentration, r²SCAN's change of gap differed by a median of 0.012 eV (28% of it), and for one in ten by over 0.04 eV, or more than its own size. Between two shapes of cell, for 120 donors and acceptors in r²SCAN, the dopant's effect on the Fermi level differed by a median of 0.006 eV (2% of its depth), and for one in ten by over 0.04 eV (9%). Its effect on the mass differed by under 4% of the mass for nine in ten.", "HSE06, a screened hybrid": {"k_mesh": "2×2×2, shifted off Γ", "spin": "It was run without spin.", "outcome": "Each dopant gives 1 free electron to the host's conduction band, or 1.4×10²¹ cm⁻³.", "undoped_gap_eV": 2.085, "gap_change_eV": 0.0, "conduction_edge": {"shift_eV": -0.11, "weight_kept_percent": 97, "on_the_dopant_percent": 4.8, "split_between": [{"shift_eV": -0.226, "weight_percent": 31}, {"shift_eV": -0.057, "weight_percent": 67}]}, "valence_edge": {"shift_eV": -0.11, "weight_kept_percent": 94, "on_the_dopant_percent": 1.6}, "free_electrons": {"with_the_dopant": {"fermi_level_above_the_conduction_edge_eV": 0.506, "fermi_level_above_the_valence_edge_eV": 2.59, "optical_mass_in_electron_masses": 0.416, "unscreened_plasma_energy_eV": 2.13}, "undoped_in_a_uniform_background": {"gap_change_eV": -0.069, "fermi_level_above_the_conduction_edge_eV": 0.514, "optical_mass_in_electron_masses": 0.416, "unscreened_plasma_energy_eV": 2.13}, "undoped_with_rigid_bands": {"fermi_level_above_the_conduction_edge_eV": 0.499, "optical_mass_in_electron_masses": 0.426, "unscreened_plasma_energy_eV": 2.1, "states_at_the_fermi_level_per_eV_cm3": 5e+21}}, "band_at_the_fermi_surface": {"slope_over_the_undoped_band's": 1.02, "at_each_pair_of_k_points": [1.05, 1.01], "with_only_the_seven_nearest_put_down_to_the_array": 1.01, "with_the_array's_own_slowing": 0.99, "weight_kept_percent": 95, "on_the_dopant_percent": 4.7, "mostly_in_its_shell": "s", "on_the_replaced_atom_when_undoped_percent": 2.2}, "scattering_potential_for_electrons_eV_ang3": 41.0}, "r²SCAN, a meta-GGA": {"k_mesh": "6×6×6, shifted off Γ", "spin": "It was run without spin.", "outcome": "Each dopant gives 1 free electron to the host's conduction band, or 1.4×10²¹ cm⁻³.", "undoped_gap_eV": 1.807, "gap_change_eV": 0.036, "conduction_edge": {"shift_eV": -0.07, "weight_kept_percent": 97, "on_the_dopant_percent": 4.9, "split_between": [{"shift_eV": -0.171, "weight_percent": 31}, {"shift_eV": -0.023, "weight_percent": 66}]}, "valence_edge": {"shift_eV": -0.106, "weight_kept_percent": 93, "on_the_dopant_percent": 1.6}, "free_electrons": {"with_the_dopant": {"fermi_level_above_the_conduction_edge_eV": 0.483, "fermi_level_above_the_valence_edge_eV": 2.326, "optical_mass_in_electron_masses": 0.437, "unscreened_plasma_energy_eV": 2.07}, "undoped_in_a_uniform_background": {"gap_change_eV": -0.02, "fermi_level_above_the_conduction_edge_eV": 0.49, "optical_mass_in_electron_masses": 0.436, "unscreened_plasma_energy_eV": 2.08}, "undoped_with_rigid_bands": {"fermi_level_above_the_conduction_edge_eV": 0.485, "optical_mass_in_electron_masses": 0.439, "unscreened_plasma_energy_eV": 2.07, "states_at_the_fermi_level_per_eV_cm3": 5.2e+21}, "rigid_bands'_change_with_spin_orbit_coupling": {"fermi_level's_depth_eV": 0.0, "optical_mass_percent": 0}}, "band_at_the_fermi_surface": {"slope_over_the_undoped_band's": 1.0, "at_each_pair_of_k_points": [1.02, 0.99], "with_only_the_seven_nearest_put_down_to_the_array": 0.99, "with_the_array's_own_slowing": 0.97, "weight_kept_percent": 95, "on_the_dopant_percent": 4.8, "mostly_in_its_shell": "s", "on_the_replaced_atom_when_undoped_percent": 2.2}, "scattering_potential_for_electrons_eV_ang3": 35.0}, "TASK, a meta-GGA made for band gaps": {"k_mesh": "6×6×6, shifted off Γ", "spin": "It was run without spin.", "outcome": "Each dopant gives 1 free electron to the host's conduction band, or 1.4×10²¹ cm⁻³.", "undoped_gap_eV": 2.451, "gap_change_eV": -0.03, "conduction_edge": {"shift_eV": -0.138, "weight_kept_percent": 99, "on_the_dopant_percent": 4.9, "split_between": [{"shift_eV": -0.233, "weight_percent": 32}, {"shift_eV": -0.092, "weight_percent": 66}]}, "valence_edge": {"shift_eV": -0.108, "weight_kept_percent": 93, "on_the_dopant_percent": 1.4}, "free_electrons": {"with_the_dopant": {"fermi_level_above_the_conduction_edge_eV": 0.533, "fermi_level_above_the_valence_edge_eV": 2.954, "optical_mass_in_electron_masses": 0.408, "unscreened_plasma_energy_eV": 2.15}, "undoped_in_a_uniform_background": {"gap_change_eV": -0.101, "fermi_level_above_the_conduction_edge_eV": 0.542, "optical_mass_in_electron_masses": 0.407, "unscreened_plasma_energy_eV": 2.15}, "undoped_with_rigid_bands": {"fermi_level_above_the_conduction_edge_eV": 0.521, "optical_mass_in_electron_masses": 0.42, "unscreened_plasma_energy_eV": 2.12, "states_at_the_fermi_level_per_eV_cm3": 4.7e+21}}, "band_at_the_fermi_surface": {"slope_over_the_undoped_band's": 1.03, "at_each_pair_of_k_points": [1.05, 1.01], "with_only_the_seven_nearest_put_down_to_the_array": 1.02, "with_the_array's_own_slowing": 1.01, "weight_kept_percent": 96, "on_the_dopant_percent": 4.9, "mostly_in_its_shell": "s", "on_the_replaced_atom_when_undoped_percent": 2.4}, "scattering_potential_for_electrons_eV_ang3": 34.0}, "LAK, a meta-GGA made for gaps and bonding": {"k_mesh": "6×6×6, shifted off Γ", "spin": "It was run without spin.", "outcome": "Each dopant gives 1 free electron to the host's conduction band, or 1.4×10²¹ cm⁻³.", "undoped_gap_eV": 2.167, "gap_change_eV": 0.046, "conduction_edge": {"shift_eV": -0.062, "weight_kept_percent": 97, "on_the_dopant_percent": 4.8, "split_between": [{"shift_eV": -0.167, "weight_percent": 31}, {"shift_eV": -0.013, "weight_percent": 66}]}, "valence_edge": {"shift_eV": -0.108, "weight_kept_percent": 93, "on_the_dopant_percent": 1.5}, "free_electrons": {"with_the_dopant": {"fermi_level_above_the_conduction_edge_eV": 0.439, "fermi_level_above_the_valence_edge_eV": 2.652, "optical_mass_in_electron_masses": 0.46, "unscreened_plasma_energy_eV": 2.02}, "undoped_in_a_uniform_background": {"gap_change_eV": -0.01, "fermi_level_above_the_conduction_edge_eV": 0.446, "optical_mass_in_electron_masses": 0.46, "unscreened_plasma_energy_eV": 2.02}, "undoped_with_rigid_bands": {"fermi_level_above_the_conduction_edge_eV": 0.445, "optical_mass_in_electron_masses": 0.46, "unscreened_plasma_energy_eV": 2.02, "states_at_the_fermi_level_per_eV_cm3": 5.6e+21}}, "band_at_the_fermi_surface": {"slope_over_the_undoped_band's": 1.0, "at_each_pair_of_k_points": [1.02, 0.99], "with_only_the_seven_nearest_put_down_to_the_array": 0.99, "with_the_array's_own_slowing": 0.96, "weight_kept_percent": 95, "on_the_dopant_percent": 4.8, "mostly_in_its_shell": "s", "on_the_replaced_atom_when_undoped_percent": 2.2}, "scattering_potential_for_electrons_eV_ang3": 37.0}, "agreement": "The methods agree on the number of free carriers. At the undoped lattice the gap changes by no more than 0.01 eV in HSE06, and widens in r²SCAN and LAK, and narrows in TASK. Against the rigid bands', the optical mass changes by no more than 8% in HSE06, r²SCAN, TASK and LAK."}, "run_times": ["PBEsol relaxation of a doped cell in VASP, 6 runs (64 atoms): 204 to 479 s each on 8 vCPUs (AMD EPYC, Intel Xeon).", "r²SCAN relaxation of a doped cell in VASP (64 atoms): 319 s on 16 vCPUs (AMD EPYC).", "r²SCAN relaxation of a doped cell in VASP (64 atoms): 984 s on 32 vCPUs (Intel Xeon).", "r²SCAN relaxation of a doped cell in VASP (32 atoms): 133 s on 8 vCPUs (Intel Xeon).", "r²SCAN bands of the doped cell in VASP (32 atoms): 324 s on 8 vCPUs (AMD EPYC).", "r²SCAN stress of the doped cell in VASP (32 atoms): 436 s on 8 vCPUs (AMD EPYC).", "r²SCAN stress of the undoped cell in VASP (32 atoms): 411 s on 8 vCPUs (AMD EPYC).", "r²SCAN bands of the undoped cell in VASP (32 atoms): 447 s on 8 vCPUs (Intel Xeon).", "r²SCAN bands of the undoped cell with carriers in a uniform background in VASP (32 atoms): 426 s on 8 vCPUs (Intel Xeon).", "TASK bands of the doped cell in VASP (32 atoms): 344 s on 8 vCPUs (AMD EPYC).", "TASK bands of the undoped cell in VASP (32 atoms): 368 s on 8 vCPUs (AMD EPYC).", "TASK bands of the undoped cell with carriers in a uniform background in VASP (32 atoms): 376 s on 8 vCPUs (AMD EPYC).", "LAK bands of the doped cell in VASP (32 atoms): 379 s on 8 vCPUs (AMD EPYC).", "LAK bands of the undoped cell in VASP (32 atoms): 404 s on 8 vCPUs (AMD EPYC).", "LAK bands of the undoped cell with carriers in a uniform background in VASP (32 atoms): 463 s on 8 vCPUs (Intel Xeon).", "HSE06 bands of the doped cell in VASP (32 atoms): 395 s on 16 vCPUs (AMD EPYC).", "HSE06 bands of the undoped cell in VASP (32 atoms): 469 s on 16 vCPUs (Intel Xeon).", "HSE06 bands of the undoped cell with carriers in a uniform background in VASP (32 atoms): 310 s on 16 vCPUs (Intel Xeon)."]}